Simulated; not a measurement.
{"formula": "La4MgZn", "space_group": "P4/mmm", "property": "optical response and colour of a metal", "method": {"name": "r²SCAN", "program": "dft", "known_error": "In our tests on 21 metals, its reflectance near 633 nm missed the measured one by 4 percentage points in the median, but by 19 to 28 in copper, TiN and AuAl₂, and in an earlier test by 38 in VN."}, "notes": ["The spectrum is that of independent particles, without local fields or spin–orbit coupling. The free electrons' damping isn't calculated, but taken as 0.1 eV. The transitions between bands are smeared by 0.1 eV, and their lifetimes, which would smooth peaks and dips, are left out.", "A reflectance is a flat surface's at normal incidence, and the colour is that of its mirror reflection in daylight. They and ε are means over polarisations. The film is free-standing and has that mean ε, and the sunlight is AM1.5G. The sphere is far smaller than the wavelength, and a value for a range is a mean over photon energy.", "These are the figures of the magnetic order that is given, and can change much with that order. The plasma energy and colour can be far off if the moments are false. r²SCAN misplaces the f levels of La, so the transitions from or to them are unreliable.", "The lowest plasmon is taken as the first energy at which ε₁ rises through zero with an ε₂ under 2, or under 5 if that zero is sharp. The strongest peak of energy loss can lie far higher. Over 8 eV ε₁ often grazes zero, so the plasmon can be many eV wide, and another zero could have counted. Its energy hasn't been tested against measurement.", "The remaining notes are on the crystal's structure and ground state.", "r²SCAN can give a metal moments that are too large, or that the real one lacks, and can choose the wrong order."], "structure": {"cell": {"a": 3.882, "c": 12.756}, "sites": [["La", "2g", 0, 0, 0.364], ["La", "2h", 0.5, 0.5, 0.1612], ["Mg", "1a", 0, 0, 0], ["Zn", "1d", 0.5, 0.5, 0.5]], "relaxed_in": "r²SCAN", "starting_structure": "a calculated one from the Alexandria database"}, "values": {"unscreened_plasma_energy_of_free_electrons_eV": 3.26, "least_unscreened_plasma_energy_over_polarisations_eV": 2.79, "polarisation_of_plasmon_and_onset": "across c", "lowest_plasmon_eV": 10.63, "interband_onset_eV": null, "reflectance_percent": {"450 nm": 63, "550 nm": 66, "633 nm": 64, "650 nm": 63}, "permittivity_at_633_nm": {"ε1": -8.3, "ε2": 25}, "interband_ε2": {"0.5 eV": 69, "0.75 eV": 49, "1 eV": 39, "1.25 eV": 31, "1.5 eV": 29, "2 eV": 24, "3 eV": 8.7, "5 eV": 3.6}, "plasmonic_quality_−ε1/ε2_at_633_nm": 0.34, "colour_CIELAB": {"L*": 85, "a*": -1, "b*": 2, "C*": 3}, "sunlight_absorbed_by_an_opaque_piece_percent": 35, "daylight_through_a_10_nm_film_percent": 22, "width_of_hyperbolic_range_eV": 0.0, "absorption_of_a_small_sphere_in_water_um2_per_um3": {"400 to 700 nm": 18, "700 to 1350 nm": 4.7}, "mean_interband_ε2_from_800_to_2500_nm": 41}, "ground_state": {"method": "r²SCAN", "program": "dft", "energy_above_hull_meV_per_atom": 6, "magnetic_order": "ferromagnetic", "kind_of_order_is_decided_in_this_method": false}, "notes_on_the_results": {"notes": ["The free electrons' plasma energy is 3.26 eV (3.5 across c and 2.8 along c). The plasmon is given for light polarised across c, where the crystal conducts best. With the transitions between bands, the lowest plasmon lies at 10.63 eV, where that polarisation's ε₁ rises through zero and ε₂, with the free electrons' part, is 0.46.", "For light polarised across c, the ε₂ of the transitions between bands is already over 1 at 0.3 eV, the lowest energy that is looked at, so no onset is given. A clear window, in which it stays under 1 just above the plasmon, is looked for only where the plasmon lies under 5 eV.", "The absorption of a small sphere of it in water has no strong, clear peak between 0.5 and 5 eV, but rises to 134 μm² per μm³ by 5 eV. The sphere's plasmon needs ε₁ near −3.5 and a small ε₂.", "From 0.60 eV to 1.01 eV, ε₁ is negative for one polarisation and positive for another, and that is the widest of several such stretches. But to count as hyperbolic it has to be larger in size than ε₂ in both, and no such range is 0.05 eV wide. Within that stretch it comes nearest at 0.80 eV, where ε is −16 + 49i across c and 6.0 + 48i along c."]}, "run_times": {"this_property": ["r²SCAN single point with independent-particle optics (6 atoms, 484 k-points, 242-point k-mesh for the optics, 135 bands, k·p interpolation between the k-points, spin-polarised): 2.2 min on 4 vCPUs (AMD EPYC)."]}}